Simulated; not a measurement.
{"formula": "VCo3Al2", "space_group": "P4/mmm", "property": "magnetic moments under pressure", "method": {"name": "r²SCAN, from cells of slightly less and more volume with the shape and atoms relaxed, at 0 K", "program": "dft", "known_error": "In our tests of r²SCAN on three strongly magnetic metals, the net moment's fall with pressure was within 12% of the measured one in two of them, but three times too small in YFe₂, and in 29 crystals whose d ln m/d ln V was 1 or more, another meta-GGA found no magnetic order in half, and typically differed by a factor of two in the rest."}, "notes": ["The remaining notes are on the crystal's structure and ground state.", "r²SCAN puts the magnetic metals Cr, Fe and Co too low in energy beside many of their compounds, so one that has been made can seem unstable, most of all where that element is among its competing phases.", "r²SCAN can give a metal moments that are too large, or that the real one lacks, and can choose the wrong order."], "caution": "Some of these results are doubtful; see the notes after them.", "values": {"log_moment_slope_with_log_volume": 1.51, "hydrostatic_bulk_modulus_GPa": 184}, "structure": {"cell": {"a": 2.851, "c": 8.646}, "sites": [["V", "1a", 0, 0, 0], ["Co", "1d", 0.5, 0.5, 0.5], ["Co", "2h", 0.5, 0.5, 0.1615], ["Al", "2g", 0, 0, 0.3366]], "relaxed_in": "r²SCAN", "starting_structure": "a calculated one from the Alexandria database"}, "ground_state": {"method": "r²SCAN", "program": "dft", "energy_above_hull_meV_per_atom": 59, "magnetic_order": "antiferromagnetic"}, "notes_on_the_results": {"notes": ["With 2% less and more volume (steps of 0.02 in ln V), and the shape and atoms relaxed, in the same magnetic order, the pressure changes by +3.84 and −3.52 GPa, which is a bulk modulus of 184 GPa. Each 1% of volume changes a by 0.34% and c by 0.32%.", "The integral of the spin density's size, which is 0.65 μB per atom, changes by −3.00% when squeezed and by +3.06% when stretched, so d ln m/d ln V is 1.51.", "Its elastic constants didn't settle whether the structure is mechanically stable, and these results are for it with its symmetry kept.", "The remaining notes are on the crystal's structure and ground state.", "In its magnetic order, a distortion strains the crystal by up to 1.2%, which is averaged out in the structure that is given."]}, "run_times": {"this_property": ["r²SCAN relaxation in a fixed cell, 6 runs (12 atoms, 576 k-points, spin-polarised): from 16 s (2 steps) to 34 s (4 steps) on 16 vCPUs, summing to 2.5 min."]}}